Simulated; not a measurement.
{"formula": "MnSn2O6", "space_group": "P4_2/mnm", "property": "phonon spectrum", "method": {"name": "harmonic phonons by finite displacements in r²SCAN+U", "program": "The DFT code for the forces and phonopy 4.13 for the interpolation, with our own scripts for the force constants and sums", "known_error": "In our tests of r²SCAN on magnetic insulators, mostly with a U, the highest optical frequency at Γ, without any longitudinal shift, was typically 1% from the measured one and at worst 35% (17 crystals), and the entropy, which lacks the spins' part, up to 22% too low (4)."}, "notes": ["The force constants are from frozen waves at 6 distinct wavevectors, on a superlattice that is at least 9 Å across.", "The LO–TO splitting is from Born charges and ε∞ found by perturbation theory with PBEsol+U, on the crystal as relaxed in PBEsol+U, with a U of 3.9 eV on Mn, so the longitudinal modes and the highest frequency are less sure than the rest.", "On a superlattice under 10 Å across the displacements may be off by 5% or more, since it has few of the long waves on which they rest.", "The sums over the modes are given whether or not the crystal survives to each temperature, and leave out anharmonicity, thermal expansion and the spins' part.", "An instability between the calculated wavevectors could be missed, as could a weak one to a uniform strain.", "The Debye temperature is that of a Debye spectrum with the same mean frequency, and can lie far from the usual one, which rests on the sound waves.", "The dispersion's lines are in the reciprocal axes of the conventional cell, and run from Γ up to the wave that doubles the primitive cell. A point with * is interpolated, which is least sure for the lowest branches, and can make a real mode imaginary. At ζ = 0 the longitudinal modes have their shift for that direction. On a superlattice under 10 Å across, a low mode with * can be off by half or more, as one was in our test of HfVGe.", "The values leave out spin–orbit coupling.", "The remaining notes are on the crystal's structure and ground state.", "In our tests on oxides, the gap in r²SCAN with a U missed measured ones by 0.5 eV on average, and was about as often too wide as too narrow.", "r²SCAN+U can choose the wrong magnetic order, or give one to a crystal that really has none."], "structure": {"cell": {"a": 4.641, "c": 9.306}, "sites": [["Mn", "2a", 0, 0, 0], ["Sn", "4e", 0, 0, 0.3339], ["O", "4f", 0.2928, 0.2928, 0], ["O", "8j", 0.3123, 0.3123, 0.3425]], "relaxed_in": "r²SCAN+U (U = 1.7 eV on Mn)", "starting_structure": "a calculated one from the Alexandria database"}, "values": {"has_imaginary_modes": false, "highest_frequency_cm-1": 771, "optical_frequencies_at_gamma_cm-1": [106, 106, 116, 149, 149, 166, 194, 204, 204, 231, 231, 249, 254, 277, 277, 277, 278, 278, 316, 326, 333, 333, 354, 354, 358, 362, 388, 473, 489, 489, 501, 501, 507, 507, 551, 552, 552, 573, 594, 599, 599, 611, 625, 625, 634, 651, 671, 702, 733, 737, 769], "frequencies_at_zone_boundary_cm-1": {"Z": [69, 69, 71, 71, 144, 144, 150, 150, 154, 154, 200, 200, 226, 226, 237, 237, 273, 273, 279, 279, 293, 293, 335, 335, 356, 356, 357, 357, 379, 379, 476, 476, 501, 501, 517, 517, 551, 551, 561, 561, 599, 599, 602, 602, 624, 624, 639, 639, 687, 687, 711, 711, 760, 760], "A": [91, 91, 107, 107, 150, 150, 176, 176, 218, 218, 223, 223, 233, 233, 245, 245, 253, 253, 259, 259, 271, 271, 282, 282, 366, 366, 370, 370, 403, 403, 489, 489, 497, 497, 518, 518, 523, 523, 536, 536, 546, 546, 568, 568, 598, 598, 628, 628, 715, 715, 731, 731, 757, 757], "M": [95, 95, 99, 99, 133, 133, 171, 171, 194, 194, 217, 217, 245, 245, 259, 259, 261, 261, 269, 269, 282, 282, 291, 291, 356, 356, 361, 361, 398, 398, 495, 495, 497, 497, 518, 518, 523, 523, 536, 536, 545, 545, 566, 566, 597, 597, 630, 630, 716, 716, 731, 731, 756, 756], "X": [121, 121, 142, 142, 159, 159, 173, 173, 175, 175, 183, 183, 224, 224, 234, 234, 250, 250, 290, 290, 299, 299, 322, 322, 337, 337, 359, 359, 393, 393, 483, 483, 505, 505, 518, 518, 525, 525, 532, 532, 567, 567, 590, 590, 645, 645, 645, 645, 713, 713, 715, 715, 767, 767], "R": [137, 137, 137, 137, 157, 157, 165, 165, 173, 173, 210, 210, 221, 221, 229, 229, 261, 261, 273, 273, 280, 280, 320, 320, 346, 346, 359, 359, 398, 398, 474, 474, 505, 505, 518, 518, 527, 527, 535, 535, 567, 567, 600, 600, 637, 637, 645, 645, 700, 700, 740, 740, 755, 755]}, "dispersion_cm-1": {"(ζ, 0, 0)": {"ζ = 0": [0, 0, 0, 106, 106, 116, 149, 149, 166, 194, 204, 204, 231, 249, 252, 254, 277, 277, 277, 278, 289, 316, 326, 333, 336, 354, 358, 362, 388, 392, 473, 489, 489, 501, 503, 507, 546, 551, 552, 552, 573, 594, 599, 599, 611, 625, 634, 651, 671, 702, 729, 733, 737, 769], "ζ = 1/4*": [71, 97, 113, 113, 122, 150, 152, 156, 160, 190, 195, 198, 220, 226, 252, 262, 263, 264, 275, 279, 307, 315, 323, 326, 335, 346, 352, 363, 389, 395, 480, 486, 501, 503, 505, 519, 534, 535, 540, 554, 562, 570, 585, 599, 621, 632, 655, 675, 675, 691, 729, 730, 749, 771], "ζ = 1/2": [121, 121, 142, 142, 159, 159, 173, 173, 175, 175, 183, 183, 224, 224, 234, 234, 250, 250, 290, 290, 299, 299, 322, 322, 337, 337, 359, 359, 393, 393, 483, 483, 505, 505, 518, 518, 525, 525, 532, 532, 567, 567, 590, 590, 645, 645, 645, 645, 713, 713, 715, 715, 767, 767]}, "(ζ, ζ, 0)": {"ζ = 0": [0, 0, 0, 106, 106, 116, 149, 149, 166, 194, 204, 204, 231, 249, 252, 254, 277, 277, 277, 278, 289, 316, 326, 333, 336, 354, 358, 362, 388, 392, 473, 489, 489, 501, 503, 507, 546, 551, 552, 552, 573, 594, 599, 599, 611, 625, 634, 651, 671, 702, 729, 733, 737, 769], "ζ = 1/4*": [73, 94, 99, 138, 148, 152, 161, 177, 178, 180, 198, 202, 207, 238, 241, 252, 268, 268, 269, 276, 300, 309, 311, 325, 330, 342, 364, 365, 390, 395, 484, 493, 499, 502, 513, 515, 519, 523, 537, 551, 560, 574, 589, 596, 603, 627, 636, 655, 689, 705, 733, 735, 751, 770], "ζ = 1/2": [95, 95, 99, 99, 133, 133, 171, 171, 194, 194, 217, 217, 245, 245, 259, 259, 261, 261, 269, 269, 282, 282, 291, 291, 356, 356, 361, 361, 398, 398, 495, 495, 497, 497, 518, 518, 523, 523, 536, 536, 545, 545, 566, 566, 597, 597, 630, 630, 716, 716, 731, 731, 756, 756]}, "(0, 0, ζ)": {"ζ = 0": [0, 0, 0, 106, 106, 116, 149, 149, 166, 194, 204, 204, 231, 231, 249, 254, 277, 277, 277, 278, 278, 316, 326, 333, 333, 354, 354, 362, 363, 388, 489, 489, 501, 501, 507, 507, 551, 552, 552, 568, 594, 599, 599, 611, 625, 625, 634, 651, 666, 671, 702, 734, 737, 769], "ζ = 1/4*": [37, 37, 75, 95, 95, 126, 152, 152, 177, 178, 202, 202, 220, 234, 234, 260, 269, 275, 275, 279, 279, 316, 334, 334, 336, 355, 355, 364, 369, 385, 481, 481, 502, 502, 512, 512, 551, 551, 555, 566, 597, 599, 599, 608, 624, 624, 635, 646, 676, 680, 705, 721, 749, 767], "ζ = 1/2": [69, 69, 71, 71, 144, 144, 150, 150, 154, 154, 200, 200, 226, 226, 237, 237, 273, 273, 279, 279, 293, 293, 335, 335, 356, 356, 357, 357, 379, 379, 476, 476, 501, 501, 517, 517, 551, 551, 561, 561, 599, 599, 602, 602, 624, 624, 639, 639, 687, 687, 711, 711, 760, 760]}}, "density_of_states": {"bin_width_cm-1": 40, "percent_of_modes": [0, 1, 4, 7, 8, 7, 10, 6, 6, 7, 0, 1, 10, 8, 6, 5, 2, 4, 5, 2]}, "mean_frequency_cm-1": 400, "mean_frequency_by_element_cm-1": {"Mn": 337, "Sn": 212, "O": 474}, "debye_temperature_of_the_mean_frequency_K": 768, "widest_gap_cm-1": 70, "branch_groups": [{"branches": 30, "range_cm-1": [0, 403], "kinetic_energy_percent": {"O": 45, "Sn": 38, "Mn": 17}}, {"branches": 24, "range_cm-1": [473, 771], "kinetic_energy_percent": {"O": 94}}], "zero_point_energy_meV_per_atom": 74.5, "vibrational_free_energy_meV_per_atom": {"50 K": 74, "100 K": 73, "200 K": 67, "298 K": 53, "600 K": -22, "1000 K": -177}, "vibrational_entropy_J_per_K_mol_atoms": {"50 K": 0.6, "100 K": 3.2, "200 K": 9.9, "298 K": 16.3, "600 K": 30.8, "1000 K": 42.9}, "isochoric_heat_capacity_J_per_K_mol_atoms": {"50 K": 1.7, "100 K": 6.2, "200 K": 13.7, "298 K": 18.1, "600 K": 22.8, "1000 K": 24.1}, "isochoric_specific_heat_at_298_K_J_per_g_K": 0.419, "mean_on_site_force_constant_N_per_m": {"Mn": 423, "Sn": 417, "O": 243}, "rms_displacement_along_one_axis_at_298_K_Å": {"Mn": 0.051, "Sn": 0.053, "O": 0.072}, "rms_displacement_along_one_axis_at_0_K_Å": {"Mn": 0.033, "Sn": 0.029, "O": 0.053}, "rms_displacement_by_axis_at_298_K_Å": {"Mn": {"c": 0.047, "perpendicular to c": 0.053}, "Sn": {"c": 0.047, "perpendicular to c": 0.056}, "O": {"c": 0.061, "perpendicular to c": 0.076}}}, "ground_state": {"method": "r²SCAN+U", "program": "dft", "energy_above_hull_meV_per_atom": 40, "magnetic_order": "ferromagnetic"}, "notes_on_the_results": {"notes": ["The optical frequencies at Γ are without the shift of the longitudinal modes, which takes none above the highest.", "The zone's boundary is listed only where a wave doubles the cell. The softest mode there has 72% of its kinetic energy on Sn, 17% on O and 11% on Mn, and moves the atoms mostly perpendicular to c. Sn moves furthest.", "The forces are those of its calculated ferromagnetic order at 0 K."]}, "run_times": {"this_property": ["r²SCAN+U single point (18 atoms, 128 k-points, spin-polarised): 25 s on 4 vCPUs (AMD EPYC).", "r²SCAN+U single point, 41 runs (spin-polarised): from 21 s (18 atoms, 128 k-points) to 91 s (36 atoms, 64 k-points) on 16 vCPUs, summing to 34 min.", "PBEsol+U single point, 3 runs (18 atoms, spin-polarised): from 11 s (75 k-points) to 28 s (256 k-points) on 4 vCPUs (AMD EPYC), summing to 62 s.", "PBEsol+U relaxation (18 atoms, 100 k-points, spin-polarised, 6 steps): 11 s on 16 vCPUs (AMD EPYC).", "PBEsol+U single point with band energies (18 atoms, 192 k-points, bands at 66 k-points, spin-polarised): 13 s on 16 vCPUs (AMD EPYC).", "PBEsol+U single point with band energies, 3 runs (18 atoms, 192 k-points, spin-polarised): from 24 s (bands at 6 k-points) to 26 s (bands at 4 k-points) on 4 vCPUs (AMD EPYC), summing to 76 s.", "PBEsol+U DFPT permittivity and Born charges with their ground state (18 atoms, 128 k-points, further k-points of its own for the field's response, spin-polarised): 52 s on 16 vCPUs (AMD EPYC).", "phonopy, phonon spectrum and thermal properties from given force constants (18 atoms): 2 s on 4 vCPUs (AMD EPYC).", "phonopy, phonon density of states from given force constants (18 atoms): 1 s on 4 vCPUs (AMD EPYC).", "phonopy, phonon dispersion from given force constants (18 atoms): 2 s on 4 vCPUs (AMD EPYC).", "Together these used 9.5 vCPU-hours."]}}